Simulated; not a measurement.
{"material": "AgMg(110) on Ti-ended Ti₃SiC₂(0001) (312 MAX structure)", "family": "metal films on conducting carbides and nitrides", "design": {"metal": "AgMg(110)", "substrate": "Ti3SiC2(0001):Ti"}, "interface": "AgMg(110) on Ti-ended Ti₃SiC₂(0001) (312 MAX structure)", "metal_structure": "caesium chloride", "model": "A clean film on a clean face, at 0 K. It is strained to a common cell with at least six of its atoms to a layer, and never to a smaller one or a multiple of that, even where the two lattices match, so it usually meets the face at many different sites. The work of adhesion is the work to part them, or twice the metal's surface energy if that is less. The contact angle follows from it by the Young–Dupré equation.", "method": "r²SCAN+rVV10 with PAW at 450 eV, in the DFT code. The learned potential PET-MAD searched for the face's reconstruction and the film's placing, and DFT relaxed the lowest that it found, with the ceramic's lower half held and the film's outer layers rigid. There is no dipole correction. Each material's crystal and surface energy, and an insulator's band edges, were calculated once beforehand, and aren't among this design's timed runs.", "check_against_measurements": {"summary": "The work of adhesion was compared with published wetting, mostly read at second hand (Samsonov 1980, Xiao 1996, Nicholas 1998, Frage 2002, and others). Nearly all is of liquid drops, whose works were divided by 0.78, the median ratio of the liquids' measured tensions to the calculated surface energies. Only six pairs on these crystals were scored, too few for a verdict. Changes between Ag, Cu, Co and Ni on TiN were 0.89 J/m² off, against 1.68 for predicting none. The one change of substrate was 2.7 J/m² off, against a single doubtful angle for Co on ZrN, so the least change is supported only for a change of metal. On TiN and TiC, Ag, Cu, Co and Sn came out 0.5 to 1.2 J/m² too high. Pairs that reacted in the laboratory or were disputed were left out, though some are allowed here, such as Co on TiC. The angle was not scored, and the height is unchecked. Those six are all on the rock salt structure. Two that were found later, Cu on Mo₂C and Ag on Ti₂SnC, were missed by 0.1 and 0.2 J/m². The second was calculated to wet fully, so its value is just twice silver's surface energy. The other structures are unchecked, as are films of Sb, Bi and compounds.", "properties": {"work of adhesion": {"bar": "missed, with an error in a change of 1.30 J/m² where at most 0.45 was allowed, on 4 independent changes where 8 were needed", "least_change_taken_as_resolved": "1.5 J/m²"}}}, "warnings": ["This face's ending names its highest atoms, or an ionic crystal's highest cation, which needn't make up its whole outer plane.", "The film is perfectly ordered, and none of its elements is let gather at a face. Its contact angle is only formal."], "work_of_adhesion_J_per_m2": 2.18, "work_to_part_J_per_m2": 3.13, "work_to_part_before_sides_relax_J_per_m2": 3.25, "work_to_part_by_PET_MAD_J_per_m2": 2.9, "given_back_as_sides_relax_J_per_m2": {"film": 0.1, "ceramic": 0.01}, "contact_angle_degrees": 0, "metal_surface_energy_J_per_m2": 1.09, "ceramic_surface_energy_mean_of_both_faces_J_per_m2": 3.21, "first_layer_above_highest_ceramic_atom_angstrom": 2.48, "first_layer_to_nearest_ceramic_atom": {"Ag–Ti": {"least_angstrom": 2.79, "mean_angstrom": 2.83, "film_atoms": 6, "film_atoms_near_the_least": 6, "near_means_within_angstrom": 0.35}, "Ag–C": {"least_angstrom": 3.54, "mean_angstrom": 3.65, "film_atoms": 6, "film_atoms_near_the_least": 6, "near_means_within_angstrom": 0.35}, "Ag–Si": {"least_angstrom": 9.19, "mean_angstrom": 9.25, "film_atoms": 6, "film_atoms_near_the_least": 6, "near_means_within_angstrom": 0.35}, "Mg–Ti": {"least_angstrom": 2.94, "mean_angstrom": 2.97, "film_atoms": 6, "film_atoms_near_the_least": 6, "near_means_within_angstrom": 0.35}, "Mg–C": {"least_angstrom": 3.68, "mean_angstrom": 3.78, "film_atoms": 6, "film_atoms_near_the_least": 6, "near_means_within_angstrom": 0.35}, "Mg–Si": {"least_angstrom": 9.35, "mean_angstrom": 9.4, "film_atoms": 6, "film_atoms_near_the_least": 6, "near_means_within_angstrom": 0.35}}, "in_the_top_angstrom_of_a_cell_of_the_bare_face": "1 Ti", "area_angstrom2": 89.3, "film_principal_strains": [0.0189, -0.0445], "angle_as_laid_between_film_shortest_in_plane_bond_and_face_shortest_repeat_degrees": 0.0, "k_mesh": [3, 3, 1], "crystals": ["Ti₃SiC₂ is indexed in P63/mmc, with a = 3.062 Å, c = 17.650 Å, as DFT relaxed it. It started from the Crystallography Open Database's entry 9009647, which PET-MAD relaxed first.", "AgMg is indexed in Pm-3m, with a = 3.288 Å, as DFT relaxed it. It started from the Crystallography Open Database's entry 1509456, which PET-MAD relaxed first."], "structure_relaxed_by_PET_MAD": {"cell_angstrom": [[1.531, -7.954, 0.0], [10.715, 2.651, 0.0], [0.0, 0.0, 36.294]], "elements": ["Ti", "Ti", "Ti", "Ti", "Ti", "Ti", "Ti", "Ti", "Ti", "Ti", "Ti", "C", "C", "C", "C", "C", "C", "C", "C", "C", "C", "C", "Ti", "Ti", "Ti", "Ti", "Ti", "Ti", "Ti", "Ti", "Ti", "Ti", "Ti", "C", "C", "C", "C", "C", "C", "C", "C", "C", "C", "C", "Ti", "Ti", "Ti", "Ti", "Ti", "Ti", "Ti", "Ti", "Ti", "Ti", "Ti", "Si", "Si", "Si", "Si", "Si", "Si", "Si", "Si", "Si", "Si", "Si", "Ti", "Ti", "Ti", "Ti", "Ti", "Ti", "Ti", "Ti", "Ti", "Ti", "Ti", "C", "C", "C", "C", "C", "C", "C", "C", "C", "C", "C", "Ti", "Ti", "Ti", "Ti", "Ti", "Ti", "Ti", "Ti", "Ti", "Ti", "Ti", "C", "C", "C", "C", "C", "C", "C", "C", "C", "C", "C", "Ti", "Ti", "Ti", "Ti", "Ti", "Ti", "Ti", "Ti", "Ti", "Ti", "Ti", "Si", "Si", "Si", "Si", "Si", "Si", "Si", "Si", "Si", "Si", "Si", "Mg", "Mg", "Mg", "Mg", "Mg", "Mg", "Ag", "Ag", "Ag", "Ag", "Ag", "Ag", "Mg", "Mg", "Mg", "Mg", "Mg", "Mg", "Ag", "Ag", "Ag", "Ag", "Ag", "Ag", "Mg", "Mg", "Mg", "Mg", "Mg", "Mg", "Ag", "Ag", "Ag", "Ag", "Ag", "Ag", "Mg", "Mg", "Mg", "Mg", "Mg", "Mg", "Ag", "Ag", "Ag", "Ag", "Ag", "Ag"], "positions_angstrom": [[7.625, 0.878, 21.227], [10.722, 0.843, 21.268], [3.049, -1.741, 21.257], [6.096, -1.732, 21.249], [9.192, -1.79, 21.236], [1.518, -4.44, 21.257], [4.58, -4.384, 21.277], [7.651, -4.39, 21.232], [10.7, -4.463, 21.242], [3.061, -7.072, 21.285], [4.58, 0.94, 21.25], [9.187, 1.744, 20.19], [1.52, -0.884, 20.194], [4.58, -0.854, 20.197], [7.652, -0.883, 20.188], [10.715, -0.902, 20.175], [3.051, -3.526, 20.207], [6.112, -3.509, 20.194], [9.191, -3.544, 20.169], [1.528, -6.203, 20.203], [4.578, -6.162, 20.197], [7.65, -6.167, 20.178], [0.001, -0.006, 18.898], [3.055, 0.012, 18.895], [6.116, 0.011, 18.883], [9.183, -0.001, 18.887], [1.532, -2.652, 18.893], [4.585, -2.64, 18.894], [7.648, -2.641, 18.884], [10.72, -2.66, 18.884], [3.059, -5.299, 18.901], [6.113, -5.286, 18.889], [9.184, -5.302, 18.877], [7.65, 0.884, 17.585], [10.714, 0.882, 17.592], [3.057, -1.762, 17.596], [6.116, -1.762, 17.591], [9.183, -1.77, 17.587], [1.53, -4.42, 17.592], [4.584, -4.411, 17.597], [7.649, -4.415, 17.588], [10.716, -4.423, 17.586], [3.057, -7.067, 17.597], [4.585, 0.892, 17.594], [9.184, 1.767, 16.485], [1.528, -0.88, 16.493], [4.585, -0.876, 16.491], [7.65, -0.882, 16.486], [10.714, -0.883, 16.489], [3.057, -3.53, 16.492], [6.116, -3.529, 16.49], [9.182, -3.534, 16.486], [1.53, -6.185, 16.489], [4.586, -6.179, 16.494], [7.648, -6.182, 16.487], [0.004, 0.0, 14.455], [3.056, 0.006, 14.457], [6.117, 0.0, 14.455], [9.186, -0.003, 14.454], [1.529, -2.647, 14.456], [4.588, -2.648, 14.456], [7.649, -2.652, 14.455], [10.716, -2.65, 14.455], [3.062, -5.299, 14.456], [6.115, -5.299, 14.456], [9.181, -5.304, 14.454], [9.185, 1.768, 12.421], [1.531, -0.884, 12.421], [4.592, -0.884, 12.421], [7.654, -0.884, 12.421], [10.715, -0.884, 12.421], [3.062, -3.535, 12.421], [6.123, -3.535, 12.421], [9.185, -3.535, 12.421], [1.531, -6.186, 12.421], [4.592, -6.186, 12.421], [7.654, -6.186, 12.421], [7.654, 0.884, 11.312], [10.715, 0.884, 11.312], [3.062, -1.768, 11.312], [6.123, -1.768, 11.312], [9.184, -1.768, 11.312], [1.531, -4.419, 11.312], [4.592, -4.419, 11.312], [7.654, -4.419, 11.312], [10.715, -4.419, 11.312], [3.062, -7.07, 11.312], [4.592, 0.884, 11.312], [0.0, -0.0, 10.032], [3.062, -0.0, 10.032], [6.123, -0.0, 10.032], [9.185, -0.0, 10.032], [1.531, -2.652, 10.032], [4.592, -2.652, 10.032], [7.654, -2.652, 10.032], [10.716, -2.652, 10.032], [3.062, -5.303, 10.032], [6.123, -5.303, 10.032], [9.185, -5.303, 10.032], [9.185, 1.767, 8.748], [1.531, -0.884, 8.748], [4.592, -0.884, 8.748], [7.654, -0.884, 8.748], [10.715, -0.884, 8.748], [3.062, -3.535, 8.748], [6.123, -3.535, 8.748], [9.185, -3.535, 8.748], [1.531, -6.187, 8.748], [4.592, -6.187, 8.748], [7.654, -6.187, 8.748], [7.654, 0.884, 7.644], [10.715, 0.884, 7.644], [3.061, -1.768, 7.644], [6.123, -1.768, 7.644], [9.184, -1.768, 7.644], [1.53, -4.419, 7.644], [4.592, -4.419, 7.644], [7.654, -4.419, 7.644], [10.715, -4.419, 7.644], [3.061, -7.07, 7.644], [4.592, 0.884, 7.644], [10.714, 2.65, 5.5], [3.06, -0.002, 5.5], [6.122, -0.002, 5.5], [9.183, -0.002, 5.5], [1.529, -2.653, 5.5], [4.591, -2.653, 5.5], [7.652, -2.653, 5.5], [10.714, -2.653, 5.5], [3.06, -5.304, 5.5], [6.122, -5.304, 5.5], [9.183, -5.304, 5.5], [6.317, -5.017, 23.816], [11.708, -3.507, 23.852], [7.63, -1.922, 23.808], [15.745, -5.395, 23.834], [12.947, -0.437, 23.839], [10.466, -6.688, 23.835], [9.061, -4.332, 23.698], [14.338, -2.91, 23.696], [10.328, -1.115, 23.737], [7.74, -7.473, 23.693], [15.606, 0.087, 23.706], [13.087, -5.916, 23.707], [8.373, -5.828, 26.108], [13.724, -4.458, 26.138], [9.637, -2.71, 26.122], [5.571, -0.972, 26.115], [15.0, -1.4, 26.127], [10.919, 0.417, 26.138], [6.964, -3.409, 26.121], [12.311, -2.01, 26.169], [8.239, -0.296, 26.106], [16.413, -3.841, 26.151], [13.607, 1.048, 26.176], [11.035, -5.118, 26.138], [6.325, -4.921, 28.47], [11.682, -3.595, 28.47], [7.6, -1.828, 28.47], [15.764, -5.363, 28.47], [12.958, -0.502, 28.47], [10.407, -6.688, 28.47], [9.004, -4.258, 28.47], [14.361, -2.932, 28.47], [10.279, -1.165, 28.47], [7.728, -7.351, 28.47], [15.637, 0.161, 28.47], [13.086, -6.026, 28.47], [8.366, -5.805, 30.794], [13.723, -4.479, 30.794], [9.641, -2.711, 30.794], [5.559, -0.944, 30.794], [14.999, -1.386, 30.794], [10.917, 0.382, 30.794], [6.962, -3.374, 30.794], [12.32, -2.048, 30.794], [8.238, -0.281, 30.794], [16.402, -3.816, 30.794], [13.596, 1.045, 30.794], [11.044, -5.142, 30.794]]}, "structure_relaxed_by_DFT": {"cell_angstrom": [[1.531, -7.954, 0.0], [10.715, 2.651, 0.0], [0.0, 0.0, 36.294]], "elements": ["Ti", "Ti", "Ti", "Ti", "Ti", "Ti", "Ti", "Ti", "Ti", "Ti", "Ti", "C", "C", "C", "C", "C", "C", "C", "C", "C", "C", "C", "Ti", "Ti", "Ti", "Ti", "Ti", "Ti", "Ti", "Ti", "Ti", "Ti", "Ti", "C", "C", "C", "C", "C", "C", "C", "C", "C", "C", "C", "Ti", "Ti", "Ti", "Ti", "Ti", "Ti", "Ti", "Ti", "Ti", "Ti", "Ti", "Si", "Si", "Si", "Si", "Si", "Si", "Si", "Si", "Si", "Si", "Si", "Ti", "Ti", "Ti", "Ti", "Ti", "Ti", "Ti", "Ti", "Ti", "Ti", "Ti", "C", "C", "C", "C", "C", "C", "C", "C", "C", "C", "C", "Ti", "Ti", "Ti", "Ti", "Ti", "Ti", "Ti", "Ti", "Ti", "Ti", "Ti", "C", "C", "C", "C", "C", "C", "C", "C", "C", "C", "C", "Ti", "Ti", "Ti", "Ti", "Ti", "Ti", "Ti", "Ti", "Ti", "Ti", "Ti", "Si", "Si", "Si", "Si", "Si", "Si", "Si", "Si", "Si", "Si", "Si", "Mg", "Mg", "Mg", "Mg", "Mg", "Mg", "Ag", "Ag", "Ag", "Ag", "Ag", "Ag", "Mg", "Mg", "Mg", "Mg", "Mg", "Mg", "Ag", "Ag", "Ag", "Ag", "Ag", "Ag", "Mg", "Mg", "Mg", "Mg", "Mg", "Mg", "Ag", "Ag", "Ag", "Ag", "Ag", "Ag", "Mg", "Mg", "Mg", "Mg", "Mg", "Mg", "Ag", "Ag", "Ag", "Ag", "Ag", "Ag"], "positions_angstrom": [[7.634, 0.878, 21.208], [10.74, 0.839, 21.237], [3.059, -1.749, 21.229], [6.106, -1.738, 21.22], [9.195, -1.789, 21.212], [1.531, -4.443, 21.227], [4.591, -4.392, 21.24], [7.651, -4.392, 21.216], [10.712, -4.459, 21.218], [3.077, -7.082, 21.25], [4.589, 0.926, 21.224], [9.195, 1.746, 20.178], [1.53, -0.89, 20.165], [4.586, -0.861, 20.174], [7.659, -0.882, 20.167], [10.721, -0.905, 20.158], [3.058, -3.53, 20.183], [6.119, -3.513, 20.166], [9.192, -3.545, 20.161], [1.536, -6.205, 20.183], [4.587, -6.17, 20.17], [7.654, -6.17, 20.164], [0.007, -0.012, 18.866], [3.058, 0.01, 18.859], [6.12, 0.009, 18.852], [9.189, -0.008, 18.856], [1.534, -2.656, 18.858], [4.589, -2.644, 18.859], [7.651, -2.646, 18.852], [10.722, -2.662, 18.854], [3.064, -5.306, 18.866], [6.117, -5.288, 18.856], [9.187, -5.305, 18.852], [7.655, 0.884, 17.589], [10.719, 0.879, 17.592], [3.062, -1.764, 17.594], [6.122, -1.762, 17.592], [9.188, -1.77, 17.588], [1.533, -4.422, 17.593], [4.591, -4.413, 17.595], [7.654, -4.415, 17.589], [10.719, -4.424, 17.591], [3.063, -7.07, 17.596], [4.591, 0.891, 17.592], [9.188, 1.764, 16.491], [1.532, -0.884, 16.49], [4.591, -0.88, 16.491], [7.654, -0.883, 16.49], [10.718, -0.886, 16.487], [3.062, -3.535, 16.493], [6.122, -3.531, 16.49], [9.187, -3.536, 16.487], [1.534, -6.19, 16.494], [4.591, -6.183, 16.491], [7.653, -6.184, 16.489], [-0.003, 0.003, 14.448], [3.063, -0.001, 14.448], [6.125, 0.004, 14.447], [9.181, 0.0, 14.447], [1.539, -2.653, 14.448], [4.586, -2.647, 14.448], [7.654, -2.652, 14.446], [10.724, -2.655, 14.448], [3.056, -5.3, 14.448], [6.122, -5.302, 14.447], [9.191, -5.304, 14.447], [9.185, 1.768, 12.421], [1.531, -0.884, 12.421], [4.592, -0.884, 12.421], [7.654, -0.884, 12.421], [10.715, -0.884, 12.421], [3.062, -3.535, 12.421], [6.123, -3.535, 12.421], [9.185, -3.535, 12.421], [1.531, -6.186, 12.421], [4.592, -6.186, 12.421], [7.654, -6.186, 12.421], [7.654, 0.884, 11.312], [10.715, 0.884, 11.312], [3.062, -1.768, 11.312], [6.123, -1.768, 11.312], [9.184, -1.768, 11.312], [1.531, -4.419, 11.312], [4.592, -4.419, 11.312], [7.654, -4.419, 11.312], [10.715, -4.419, 11.312], [3.062, -7.07, 11.312], [4.592, 0.884, 11.312], [0.0, -0.0, 10.032], [3.062, -0.0, 10.032], [6.123, -0.0, 10.032], [9.185, -0.0, 10.032], [1.531, -2.652, 10.032], [4.592, -2.652, 10.032], [7.654, -2.652, 10.032], [10.716, -2.652, 10.032], [3.062, -5.303, 10.032], [6.123, -5.303, 10.032], [9.185, -5.303, 10.032], [9.185, 1.767, 8.748], [1.531, -0.884, 8.748], [4.592, -0.884, 8.748], [7.654, -0.884, 8.748], [10.715, -0.884, 8.748], [3.062, -3.535, 8.748], [6.123, -3.535, 8.748], [9.185, -3.535, 8.748], [1.531, -6.187, 8.748], [4.592, -6.187, 8.748], [7.654, -6.187, 8.748], [7.654, 0.884, 7.644], [10.715, 0.884, 7.644], [3.061, -1.768, 7.644], [6.123, -1.768, 7.644], [9.184, -1.768, 7.644], [1.53, -4.419, 7.644], [4.592, -4.419, 7.644], [7.654, -4.419, 7.644], [10.715, -4.419, 7.644], [3.061, -7.07, 7.644], [4.592, 0.884, 7.644], [10.714, 2.65, 5.5], [3.06, -0.002, 5.5], [6.122, -0.002, 5.5], [9.183, -0.002, 5.5], [1.529, -2.653, 5.5], [4.591, -2.653, 5.5], [7.652, -2.653, 5.5], [10.714, -2.653, 5.5], [3.06, -5.304, 5.5], [6.122, -5.304, 5.5], [9.183, -5.304, 5.5], [6.293, -5.015, 23.79], [11.698, -3.499, 23.824], [7.615, -1.924, 23.796], [15.721, -5.371, 23.8], [12.923, -0.414, 23.811], [10.464, -6.684, 23.817], [9.056, -4.326, 23.675], [14.305, -2.884, 23.647], [10.32, -1.114, 23.672], [7.727, -7.461, 23.641], [15.581, 0.096, 23.629], [13.074, -5.898, 23.658], [8.37, -5.842, 26.048], [13.721, -4.455, 26.09], [9.64, -2.717, 26.068], [5.562, -0.981, 26.051], [14.997, -1.39, 26.07], [10.914, 0.406, 26.09], [6.965, -3.419, 26.088], [12.317, -2.018, 26.146], [8.238, -0.305, 26.077], [16.406, -3.84, 26.122], [13.596, 1.056, 26.15], [11.043, -5.127, 26.11], [6.326, -4.926, 28.427], [11.684, -3.6, 28.427], [7.602, -1.832, 28.427], [15.766, -5.368, 28.427], [12.96, -0.507, 28.427], [10.408, -6.693, 28.427], [9.005, -4.263, 28.427], [14.363, -2.937, 28.427], [10.281, -1.17, 28.427], [7.73, -7.356, 28.427], [15.639, 0.156, 28.427], [13.087, -6.03, 28.427], [8.367, -5.81, 30.752], [13.725, -4.484, 30.752], [9.643, -2.716, 30.752], [5.561, -0.949, 30.752], [15.001, -1.391, 30.752], [10.919, 0.377, 30.752], [6.964, -3.379, 30.752], [12.322, -2.053, 30.752], [8.24, -0.286, 30.752], [16.404, -3.821, 30.752], [13.598, 1.04, 30.752], [11.046, -5.147, 30.752]]}, "work_of_adhesion_is_capped": "The calculated work to part is larger than the metal's own work of cohesion, so the work of adhesion is the latter. The work to part is the interface's, and a margin of under about 0.1 J/m² doesn't settle which would break first.", "run_times": ["search of a film's placings with PET-MAD (180 atoms): 76 s on 16 vCPUs (AMD EPYC).", "r²SCAN+rVV10 relaxation of a slab, 5 runs (48 to 180 atoms): 63 to 476 s each on 16 vCPUs (AMD EPYC, Intel Xeon)."]}